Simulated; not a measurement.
{"formula": "LiCa2SiN3", "space_group": "P2_1/c", "property": "Seebeck coefficient against doping and temperature", "of": {"carriers": "holes"}, "method": {"name": "Boltzmann equation at a constant relaxation time, on r²SCAN's bands with spin–orbit coupling", "program": "The DFT code and BoltzTraP2 26.3.1", "known_error": "In our only tests with gaps over 1 eV in r²SCAN, on three oxides and TiCoSb, whose gaps reach 2.2 eV, it fell short of all 14 measured coefficients, typically by a third. Our checks add no k-points between the lines that a note describes, so a value can occasionally be off by several times what they show, above all where many bands cross near an edge, as in a supercell."}, "notes": ["Each mass is that of one parabolic band with as many holes and the same conductivity or Seebeck coefficient.", "The values without an axis are for grains of all orientations side by side. In so low a symmetry the axes are the conductivity's principal ones, which are found anew at each doping and temperature.", "While one sign of carrier conducts, the coefficient depends on how the relaxation time changes with energy, and not on its length. The second set of values has scattering in proportion to the density of states, which in doped crystals missed measurements by more, nearly always falling short, and sometimes had the wrong sign.", "Doping only moves the Fermi level in the static crystal's bands, which is crude at 10²¹ per cm³. Phonon drag and polarons are left out, and whether the crystal can be so doped or so heated isn't calculated.", "The remaining notes are on the crystal's structure and ground state.", "The gap in r²SCAN is typically 20 to 30% too narrow, by our tests."], "caution": "Some of these results are doubtful; see the notes after them.", "values": {"net_doping_per_cm3": [1e+18, 1e+19, 1e+20, 1e+21], "seebeck_coefficient_microvolt_per_K": {"300 K": [760, 562, 364, 170], "600 K": [806, 607, 409, 208], "900 K": [832, 633, 435, 235]}, "seebeck_coefficient_with_scattering_by_density_of_states_microvolt_per_K": {"300 K": [710, 512, 317, 140], "600 K": [798, 600, 402, 208], "900 K": [838, 640, 441, 245]}, "seebeck_coefficient_by_axis_microvolt_per_K": {"best conducting": {"300 K": [754, 556, 358, 162], "600 K": [801, 602, 404, 204], "900 K": [830, 631, 433, 234]}, "second": {"300 K": [771, 572, 375, 185], "600 K": [818, 619, 421, 220], "900 K": [838, 640, 441, 240]}, "third": {"300 K": [765, 567, 368, 168], "600 K": [801, 603, 404, 202], "900 K": [827, 628, 430, 229]}}, "conductivity_over_relaxation_time_1e18_per_ohm_m_s": {"300 K": [0.0062, 0.062, 0.61, 5.6], "600 K": [0.0041, 0.041, 0.41, 3.8], "900 K": [0.0031, 0.031, 0.31, 2.9]}, "conductivity_over_relaxation_time_by_axis_1e18_per_ohm_m_s": {"best conducting": {"300 K": [0.011, 0.11, 1.1, 9.4], "600 K": [0.0067, 0.067, 0.67, 6.1], "900 K": [0.005, 0.05, 0.5, 4.7]}, "second": {"300 K": [0.0052, 0.051, 0.51, 4.7], "600 K": [0.0038, 0.038, 0.38, 3.6], "900 K": [0.003, 0.03, 0.3, 2.9]}, "third": {"300 K": [0.0029, 0.029, 0.28, 2.6], "600 K": [0.0019, 0.019, 0.19, 1.7], "900 K": [0.0014, 0.014, 0.14, 1.3]}}, "fermi_level_below_the_valence_band_top_eV": {"300 K": [-0.17, -0.11, -0.05, 0.02], "600 K": [-0.4, -0.28, -0.16, -0.03], "900 K": [-0.63, -0.45, -0.28, -0.09]}, "conductivity_mass_in_electron_masses": {"300 K": [4.5, 4.5, 4.6, 5.1], "600 K": [6.8, 6.8, 6.9, 7.4], "900 K": [9.0, 9.0, 9.0, 9.6]}, "seebeck_mass_in_electron_masses": {"300 K": [7.9, 7.9, 7.9, 7.3], "600 K": [5.6, 5.6, 5.6, 5.2], "900 K": [4.6, 4.6, 4.6, 4.3]}, "highest_power_factor_over_relaxation_time_1e10_W_per_m_K2_s": {"300 K": 16, "600 K": 17, "900 K": 16}, "doping_at_that_power_factor_per_cm3": {"300 K": 8e+20, "600 K": 1e+21, "900 K": 1e+21}, "seebeck_coefficient_at_that_power_factor_microvolt_per_K": {"300 K": 186, "600 K": 208, "900 K": 235}, "gap_of_these_bands_eV": 3.3}, "structure": {"cell": {"a": 6.214, "b": 5.935, "c": 9.608, "beta": 95.21}, "sites": [["Li", "4e", 0.1698, 0.1365, 0.0861], ["Ca", "4e", 0.0863, 0.6913, 0.169], ["Ca", "4e", 0.4457, 0.1313, 0.8413], ["Si", "4e", 0.3469, 0.5989, 0.9246], ["N", "4e", 0.2362, 0.0254, 0.275], ["N", "4e", 0.2382, 0.6374, 0.4512], ["N", "4e", 0.3562, 0.069, 0.5797]], "relaxed_in": "r²SCAN", "starting_structure": "a calculated one from the Materials Cloud three-dimensional crystals database, as copied in the data set Massive Atomic Diversity"}, "ground_state": {"method": "r²SCAN", "program": "dft", "energy_above_hull_meV_per_atom": 49, "magnetic_order": "none"}, "notes_on_the_results": {"notes": ["The bands have a gap of 3.30 eV, against a gap of 3.30 eV without spin–orbit coupling.", "Within 0.3 eV of their top, the valence bands have maxima at a point near k = (0, 0.37, 0) (2 valleys), at the zone-boundary point k = (0.5, 0, −0.5) (one valley, 0.03 eV lower) and at Γ (one valley, 0.23 eV lower). Here k is in the reciprocal axes of the conventional cell. Valleys with a barrier of under 15 meV between them count as one. Where two bands cross, the interpolation can make the crossing look like a valley.", "The sums count the calculated bands' states within 1.2 eV of the band edges, with BoltzTraP2's limit on the Fermi function's argument (fd._FD_XMAX) set to 60. For the second set, our script finds the mean squared velocity at each energy in bins of 0.005 meV, on up to eight randomly shifted k-meshes.", "BoltzTraP2 interpolated the bands from 712 k-points that symmetry leaves distinct, and misses further points near the edges by about 1 meV. The crystal's lattice planes lie up to 9.6 Å apart, so each k-point near a band edge was put on a line of 12 across the zone, at right angles to those planes. As a check, the sums were repeated with lines of half as many, and with a Fourier series that is smoother from one line to the next, each time with other random shifts. That changes the given tables of Seebeck coefficients and conductivities by 3% or less, with a coefficient's size taken as at least 86 μV/K and at most 500.", "The highest power factor is sought among the dopings of 10¹⁷ to 10²¹ per cm³ that give the coefficient the carriers' own sign, and leave the Fermi level within 0.5 eV of the gap. At 600 and 900 K it is still rising at one of those limits."]}, "run_times": {"this_property": ["r²SCAN+SOC single point with band energies, 3 runs (28 atoms, 24 k-points): from 31 s (bands at 39 k-points) to 3.4 min (bands at 168 k-points) on 16 vCPUs, summing to 4.8 min.", "r²SCAN+SOC single point with band energies, 3 runs (28 atoms, 24 k-points): from 1.9 min (bands at 167 k-points) to 2.2 min (bands at 166 k-points) on 16 vCPUs (Intel Xeon), summing to 6.0 min.", "BoltzTraP2, band interpolation and Boltzmann transport, 3 runs (28 atoms, 22 bands): from 14 s (430 irreducible k-points) to 21 s (712 irreducible k-points) on 4 vCPUs (AMD EPYC), summing to 49 s.", "BoltzTraP2, band interpolation and search for valleys (28 atoms, 22 bands, 219 irreducible k-points): 4 s on 4 vCPUs (AMD EPYC).", "Together these used 3.0 vCPU-hours."]}}